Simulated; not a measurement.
{"formula": "K2Y2PaSe6", "space_group": "C2/m", "property": "electric field gradients and quadrupole couplings", "method": {"name": "r²SCAN+rVV10", "program": "dft", "known_error": "In our tests on 74 crystals, none a known magnet or with a U, 83 quadrupole couplings lay typically 10% from the measured ones, but small ones can be far off, and in four salts with nearly degenerate d orbitals Fe's Mössbauer splittings were mostly 1.6 to 3 times too large."}, "notes": ["The gradients are for atoms at rest. Vzz is the tensor's principal value of largest size. A coupling is the size of eQVzz/h, for the isotope's tabulated quadrupole moment Q (Stone, IAEA, INDC(NDS)-0833, 2021). A site's number counts its element's sites in the structure's order.", "Spin–orbit coupling is left out, which can move the gradients at and beside Pa. In our tests it moved some heavy elements' by next to nothing, and Bi's in Bi₂Se₃ by over half.", "The gradients are those of the magnetic state, whose order, uneven filling of the orbitals or slight distortion can give a site a gradient or an asymmetry that the structure's symmetry forbids. Where it makes a site's atoms differ, the largest is given. An NQR line leaves out the hyperfine field of that order, which would split it.", "The remaining notes are on the crystal's structure and ground state.", "Few compounds of Pa have been made, so a missing competing phase is likelier than usual.", "A partly filled 5f shell has several states in r²SCAN, and a calculation can end in one that is up to 0.1 eV per atom above the lowest, with another gap and another ranking of the magnetic orders.", "r²SCAN puts the filled 5f levels of protactinium too high and the empty ones too low, so the real gap may be much wider than r²SCAN's.", "With spin–orbit coupling a gap in r²SCAN+rVV10 is usually too narrow, so it needn't be nearer the real one than the gap without.", "r²SCAN+rVV10 can choose the wrong magnetic order, or give one to a crystal that really has none."], "caution": "The crystal's structure or ground state is in some doubt; see the notes after the results.", "values": {"sites": {"K": {"Vzz_1e21_V_per_m2": -1.25, "asymmetry": 0.06, "Vzz_axis": "at 47° to its shortest bond (to Se)", "isotope": "39K", "quadrupole_coupling_size_MHz": 1.83, "highest_NQR_line_MHz": 0.913}, "Y": {"Vzz_1e21_V_per_m2": 1.41, "asymmetry": 0.27}, "Pa": {"Vzz_1e21_V_per_m2": null}, "Se1": {"Vzz_1e21_V_per_m2": -3.11, "asymmetry": 0.13}, "Se2": {"Vzz_1e21_V_per_m2": -2.09, "asymmetry": 0.58}}}, "structure": {"cell": {"a": 7.205, "b": 12.474, "c": 8.041, "beta": 107.48}, "sites": [["K", "4g", 0, 0.1675, 0], ["Y", "4h", 0, 0.3335, 0.5], ["Pa", "2c", 0, 0, 0.5], ["Se", "4i", 0.2637, 0, 0.2948], ["Se", "8j", 0.2348, 0.1664, 0.7053]], "relaxed_in": "r²SCAN+rVV10", "starting_structure": "a calculated one from the Alexandria database"}, "ground_state": {"method": "r²SCAN+rVV10", "program": "dft", "energy_above_hull_meV_per_atom": 14, "magnetic_order": "ferromagnetic", "kind_of_order_is_decided_in_this_method": false}, "notes_on_the_results": {"notes": ["In 10²¹ V/m², Vzz comes out as +8.68 (asymmetry 0.25) at Pa. That isn't given as a value, since the f shell may be partly filled, and this calculation can't be relied on for which of its orbitals are filled.", "The remaining notes are on the crystal's structure and ground state.", "The ground state's moments on protactinium are the spins alone, without the orbital moments that spin–orbit coupling brings. The real moments on protactinium, and their order, may be quite different, or they may vanish.", "The magnetic order is undecided, since the lowest states are too close to rank with confidence."]}, "run_times": {"this_property": ["r²SCAN+rVV10 single point with electric field gradients (11 atoms, 108 k-points, spin-polarised): 70 s on 16 vCPUs (Intel Xeon)."]}}